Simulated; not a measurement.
{"formula": "LaPdGe2", "space_group": "Cmcm", "property": "optical response and colour of a metal", "method": {"name": "r²SCAN", "program": "dft", "known_error": "In our tests on 21 metals, its reflectance near 633 nm missed the measured one by 4 percentage points in the median, but by 19 to 28 in copper, TiN and AuAl₂, and in an earlier test by 38 in VN."}, "notes": ["The spectrum is that of independent particles, without local fields or spin–orbit coupling. The free electrons' damping isn't calculated, but taken as 0.1 eV. The transitions between bands are smeared by 0.1 eV, and their lifetimes, which would smooth peaks and dips, are left out.", "A reflectance is a flat surface's at normal incidence, and the colour is that of its mirror reflection in daylight. They and ε are means over polarisations. The film is free-standing and has that mean ε, and the sunlight is AM1.5G. The sphere is far smaller than the wavelength, and a value for a range is a mean over photon energy.", "r²SCAN misplaces the f levels of La, so the transitions from or to them are unreliable.", "The lowest plasmon is taken as the first energy at which ε₁ rises through zero with an ε₂ under 2, or under 5 if that zero is sharp. The strongest peak of energy loss can lie far higher. Over 8 eV ε₁ often grazes zero, so the plasmon can be many eV wide, and another zero could have counted. Its energy hasn't been tested against measurement."], "caution": "The crystal's structure or ground state is in some doubt; see the notes after the results.", "values": {"unscreened_plasma_energy_of_free_electrons_eV": 4.41, "least_unscreened_plasma_energy_over_polarisations_eV": 2.97, "polarisation_of_plasmon_and_onset": "along a", "lowest_plasmon_eV": 13.17, "interband_onset_eV": null, "reflectance_percent": {"450 nm": 45, "550 nm": 50, "633 nm": 50, "650 nm": 51}, "permittivity_at_633_nm": {"ε1": 0.27, "ε2": 15}, "interband_ε2": {"0.5 eV": 46, "0.75 eV": 44, "1 eV": 29, "1.25 eV": 19, "1.5 eV": 17, "2 eV": 15, "3 eV": 12, "5 eV": 8.3}, "colour_CIELAB": {"L*": 76, "a*": -1, "b*": 5, "C*": 5}, "sunlight_absorbed_by_an_opaque_piece_percent": 43, "daylight_through_a_10_nm_film_percent": 30, "width_of_hyperbolic_range_eV": 0.0, "absorption_of_a_small_sphere_in_water_um2_per_um3": {"400 to 700 nm": 18, "700 to 1350 nm": 6.4}, "mean_interband_ε2_from_800_to_2500_nm": 30}, "structure": {"cell": {"a": 4.399, "b": 17.436, "c": 4.419}, "sites": [["La", "4c", 0, 0.1081, 0.25], ["Pd", "4c", 0, 0.3221, 0.25], ["Ge", "4c", 0, 0.4637, 0.25], ["Ge", "4c", 0, 0.7492, 0.25]], "relaxed_in": "r²SCAN", "starting_structure": "a calculated one from the Open Quantum Materials Database"}, "ground_state": {"method": "r²SCAN", "program": "dft", "energy_above_hull_meV_per_atom": 0, "magnetic_order": "none"}, "notes_on_the_results": {"notes": ["The free electrons' plasma energy is 4.41 eV (5.0 along a, 3.0 along b and 4.9 along c). The plasmon is given for light polarised along a, where the crystal conducts best. That polarisation's ε₁ first rises through zero at 1.95 eV, but with an ε₂ of 12 that is too damped to count as a plasmon. The lowest zero that is sharp, or has little loss, is the plasmon at 13.17 eV.", "For light polarised along a, the ε₂ of the transitions between bands is already over 1 at 0.3 eV, the lowest energy that is looked at, so no onset is given. A clear window, in which it stays under 1 just above the plasmon, is looked for only where the plasmon lies under 5 eV.", "At 633 nm, by axis, ε is 0.15 + 12i along a, 6.5 + 19i along b and −5.9 + 16i along c. Depending on the polarisation, it reflects 44% along a, 49% along b and 58% along c, a contrast of 14 points.", "The absorption of a small sphere of it in water has no strong, clear peak between 0.5 and 5 eV, but rises to 54 μm² per μm³ by 5 eV. The sphere's plasmon needs ε₁ near −3.5 and a small ε₂.", "From 1.07 eV to 5.35 eV, ε₁ is negative for one polarisation and positive for another, and that is the widest of several such stretches. But to count as hyperbolic it has to be larger in size than ε₂ in both, and no such range is 0.05 eV wide. Within that stretch it comes nearest at 1.44 eV, where ε is −5.0 + 13i along a, 11 + 17i along b and −17 + 21i along c.", "The remaining notes are on the crystal's structure and ground state.", "Learned potentials relaxed some other structures of this formula and put them higher, and DFT didn't calculate them, so one may still be lower."]}, "run_times": {"this_property": ["r²SCAN single point with independent-particle optics (8 atoms, 384 k-points, 83 empty bands): 28 min on 4 vCPUs (AMD EPYC)."]}}